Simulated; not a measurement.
{"series": "Au on In's site in different crystals, at a charge of +2, as a scatterer of heat", "what_changes": "the host, in order of its own conductivity", "about": "These values are gathered from the members' own records, and the series may have further members that aren't given here. A pair of members is compared in the methods that have both. The methods disagree on it if two put it in opposite orders, each by more than any stated margin, and it's otherwise too close to tell if one is within that margin. Signs are counted likewise. A percentage is null where the mean size is within the margin. Agreement between methods doesn't show that they're right.", "quantities": [{"quantity": "the thermal resistivity that 1e20 defects per cm³ add at 300 K, in m K/kW", "methods_and_checks": ["Each value is from VASP's force constants in that method, our T-matrix for one defect, and phono3py's Boltzmann equation, with our own sum over the three lowest branches. HSE06 and PBEsol take part of their force constants from r²SCAN, so the three aren't independent. Scattering by free carriers is left out, and for dopants that give them the measured added resistivity is typically four times r²SCAN's. For other impurities r²SCAN's is typically off by a factor of 1.6, either way. Both missed our pass mark of 1.5. Defects nearly always lower the conductivity, so the tally of signs says little here."], "members": [{"member": "In2O3", "note": "It's at 8a (0, 0, 0).", "r²SCAN": 8.08, "HSE06": 7.71, "PBEsol": 8.65}, {"member": "ordered InGaZnO4", "r²SCAN": 7.44, "HSE06": 7.87, "PBEsol": 8.12}], "agreement": {"all methods": {"on_each_member's_sign": {"agree": 2, "disagree": 0}, "on_each_pair's_order": {"agree": 0, "disagree": 1}}, "HSE06 against r²SCAN": {"on_each_member's_sign": {"agree": 2, "disagree": 0}, "on_each_pair's_order": {"agree": 0, "disagree": 1}, "mean_difference": 0.03, "mean_absolute_difference_as_percent_of_the_mean_size": 5.2, "mean_absolute_difference_in_changes_between_members_as_percent_of_their_mean_size": 125.0}, "PBEsol against r²SCAN": {"on_each_member's_sign": {"agree": 2, "disagree": 0}, "on_each_pair's_order": {"agree": 1, "disagree": 0}, "mean_difference": 0.625, "mean_absolute_difference_as_percent_of_the_mean_size": 8.1, "mean_absolute_difference_in_changes_between_members_as_percent_of_their_mean_size": 17.2}}}, {"quantity": "the fall in the conductivity, as a mean over directions, at 300 K with 1e20 defects per cm³, in per cent", "methods_and_checks": ["Each value is from VASP's force constants in that method, our T-matrix for one defect, and phono3py's Boltzmann equation, with our own sum over the three lowest branches. HSE06 and PBEsol take part of their force constants from r²SCAN, so the three aren't independent. Scattering by free carriers is left out, and for dopants that give them the measured added resistivity is typically four times r²SCAN's. For other impurities r²SCAN's is typically off by a factor of 1.6, either way. Both missed our pass mark of 1.5. Defects nearly always lower the conductivity, so the tally of signs says little here."], "members": [{"member": "In2O3", "note": "It's at 8a (0, 0, 0).", "r²SCAN": 9.4, "HSE06": 8.7, "PBEsol": 9.5}, {"member": "ordered InGaZnO4", "r²SCAN": 15.5, "HSE06": 16.7, "PBEsol": 15.9}], "agreement": {"margin": 1.0, "all methods": {"on_each_member's_sign": {"agree": 2, "disagree": 0}, "on_each_pair's_order": {"agree": 1, "disagree": 0}}, "HSE06 against r²SCAN": {"on_each_member's_sign": {"agree": 2, "disagree": 0}, "on_each_pair's_order": {"agree": 1, "disagree": 0}, "mean_difference": 0.25, "mean_absolute_difference_as_percent_of_the_mean_size": 7.6, "mean_absolute_difference_in_changes_between_members_as_percent_of_their_mean_size": 31.1}, "PBEsol against r²SCAN": {"on_each_member's_sign": {"agree": 2, "disagree": 0}, "on_each_pair's_order": {"agree": 1, "disagree": 0}, "mean_difference": 0.25, "mean_absolute_difference_as_percent_of_the_mean_size": 2.0, "mean_absolute_difference_in_changes_between_members_as_percent_of_their_mean_size": 4.9}}}, {"quantity": "the guest's mean stiffness against being moved alone, as a change in per cent from that of the atom that it replaces", "methods_and_checks": ["Each value is from VASP's force constants in that method, our T-matrix for one defect, and phono3py's Boltzmann equation, with our own sum over the three lowest branches. HSE06 and PBEsol take part of their force constants from r²SCAN, so the three aren't independent. Scattering by free carriers is left out, and for dopants that give them the measured added resistivity is typically four times r²SCAN's. For other impurities r²SCAN's is typically off by a factor of 1.6, either way. Both missed our pass mark of 1.5."], "members": [{"member": "In2O3", "note": "It's at 8a (0, 0, 0).", "r²SCAN": 158.0, "HSE06": 184.0, "PBEsol": 169.0}, {"member": "ordered InGaZnO4", "r²SCAN": 156.0, "HSE06": 184.0, "PBEsol": 167.0}], "agreement": {"margin": 2.0, "all methods": {"on_each_member's_sign": {"agree": 2, "disagree": 0}, "on_each_pair's_order": {"agree": 0, "disagree": 0, "too_close_to_tell": 1}}, "HSE06 against r²SCAN": {"on_each_member's_sign": {"agree": 2, "disagree": 0}, "on_each_pair's_order": {"agree": 0, "disagree": 0, "too_close_to_tell": 1}, "mean_difference": 27.0, "mean_absolute_difference_as_percent_of_the_mean_size": 17.2, "mean_absolute_difference_in_changes_between_members_as_percent_of_their_mean_size": null}, "PBEsol against r²SCAN": {"on_each_member's_sign": {"agree": 2, "disagree": 0}, "on_each_pair's_order": {"agree": 0, "disagree": 0, "too_close_to_tell": 1}, "mean_difference": 11.0, "mean_absolute_difference_as_percent_of_the_mean_size": 7.0, "mean_absolute_difference_in_changes_between_members_as_percent_of_their_mean_size": null}}}]}